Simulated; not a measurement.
{"formula": "Ti5Te6Se2", "space_group": "C2/m", "property": "Bader charges", "method": {"name": "r²SCAN+rVV10, with Bader's analysis of the density", "program": "our DFT code", "known_error": "In our tests on over 100 crystals, our DFT code's and VASP's mean charges of an element differed by 0.01 e in the median, and by about 0.3 e at most, in perchlorates, where our DFT code's match a calculation with all the electrons."}, "notes": ["Sites are numbered by element in the order of the structure's list, and are given only where an element's atoms differ by 0.05 e or more.", "A Bader charge is not an oxidation state: in a salt it's usually smaller, and in an alloy it also counts how the atoms share the space.", "Our own script averages the atoms' charges, and gives any maximum of the density on a bond between two like atoms of a non-metal or metalloid to those atoms.", "Electrons between the atoms, as in an electride, count as an atom's unless the density has a maximum there.", "The values leave out spin–orbit coupling.", "The remaining notes are on the crystal's structure and ground state.", "Without a U, r²SCAN+rVV10 can turn an insulating sulfide or selenide with moments into a metal, as r²SCAN did GaV₄S₈ in our tests, though most such metals had no gap in HSE06 either.", "r²SCAN+rVV10 can give a metal moments that are too large, or that the real one lacks, and can choose the wrong order."], "structure": {"cell": {"a": 12.59, "b": 7.749, "c": 8.997, "beta": 132.54}, "sites": [["Ti", "2a", 0, 0, 0], ["Ti", "4h", 0, 0.2962, 0.5], ["Ti", "4i", 0.2619, 0, 0.0338], ["Te", "4i", 0.0297, 0, 0.3326], ["Te", "8j", 0.2047, 0.2584, 0.178], ["Se", "4i", 0.4642, 0, 0.6788]], "relaxed_in": "r²SCAN+rVV10", "starting_structure": "a calculated one, made by putting other elements into a structure from the Materials Project or the Crystallography Open Database and relaxing it with the learned potential PET-OMat"}, "values": {"mean_charges_e": {"Ti": 1.46, "Te": -0.88, "Se": -1.02}, "charges_of_unlike_sites_e": {"Ti1": 1.4, "Ti2": 1.49, "Ti3": 1.46}, "mean_basin_volumes_Å3": {"Ti": 11.1, "Te": 34.6, "Se": 30.1}}, "ground_state": {"method": "r²SCAN+rVV10", "program": "our DFT code", "energy_above_hull_meV_per_atom": 6, "magnetic_order": "antiferromagnetic"}, "run_times": {"this_property": ["Our DFT code, r²SCAN+rVV10 single point with Bader charges (26 atoms, 147 k-points, spin-polarised): 2.5 min on 16 vCPUs (AMD EPYC)."]}}